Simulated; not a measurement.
{"formula": "Au3Cd", "space_group": "I4/mmm", "property": "orbital make-up of the electronic states", "method": {"name": "r²SCAN, with Löwdin's projections of the states", "program": "our DFT code", "known_error": "In our tests on 61 crystals, our DFT code and VASP agreed within 0.05 eV on a centre and 1 point on a share nine times in ten, but another choice of orbitals often changes a share by 10 to 60% of itself, and typically moves a centre by 0.1 eV, or by 0.3 for an early metal's d and 0.7 for a metal's p."}, "notes": ["Our DFT code projects the states on free atoms' orbitals, made orthogonal by Löwdin's method, and our own script averages over energy, so counts and shares are approximate.", "A shell's centre is the mean energy of the middle 80% of its filled states, over all its element's atoms, and its marks are the means around their 10% and 90% points. Its count includes its share of the bonds, so a formally empty shell has one too.", "In our tests against measurement (in arXiv:1505.05245 and arXiv:2007.11150), r²SCAN put the d states of Zn and Cd 1.6 to 3.2 eV too high.", "Energies are from the Fermi level, and states are counted down to −12 eV, or −17 for Cd 4d. A shell may have gaps between its marks, so its centre is a mean and needn't be a level. Weight in a distant band can pull a mark far out, and the centre too.", "Densities of states are of both spins, and are converged to about 5%, except beside narrow peaks and in dips. Those at the Fermi level are averaged over about 0.1 eV, so beside a steep edge they take in its tail.", "These states are calculated without spin–orbit coupling, which would split Au 5d."], "caution": "Some of these results are doubtful; see the notes after them.", "structure": {"cell": {"a": 4.16, "c": 16.678}, "sites": [["Au", "4c", 0, 0.5, 0], ["Au", "4d", 0, 0.5, 0.25], ["Au", "4e", 0, 0, 0.1226], ["Cd", "4e", 0, 0, 0.373]], "relaxed_in": "r²SCAN", "starting_structure": "a calculated one from the Open Quantum Materials Database"}, "values": {"filled_shells": {"Au 5d": {"electrons_per_atom": 9.8, "centre_eV": -4.56, "lower_mark_eV": -6.2, "upper_mark_eV": -2.9}, "Cd 4d": {"electrons_per_atom": 10.0, "centre_eV": -9.43, "lower_mark_eV": -9.6, "upper_mark_eV": -8.6}}, "states_at_the_fermi_level_per_eV_per_atom": 0.24, "mean_states_per_eV_per_atom_in_ranges_from_the_fermi_level": {"−1.5 to 0 eV": 0.27, "−0.3 to 0 eV": 0.24, "0 to 0.3 eV": 0.25, "0 to 1.5 eV": 0.26}, "shares_at_the_fermi_level_percent": {"Au 5d": 20, "Cd 4d": 1, "the rest": 80}, "states_at_the_fermi_level_per_eV_per_atom_of_its_element": {"Au 5d": 0.063, "Cd 4d": 0.005}}, "ground_state": {"method": "r²SCAN", "program": "our DFT code", "energy_above_hull_meV_per_atom": 0, "magnetic_order": "none"}, "notes_on_the_results": {"notes": ["Within 1.5 eV of the Fermi level the density of states, per eV and atom and averaged over about 0.1 eV, is highest (0.31) at −0.65 eV. Within 1.5 eV of the Fermi level it is lowest (0.22) at −0.05 eV.", "The rest of the states lies in shells that aren't named, such as most elements' outer s, or in no orbital, as between the atoms. At the Fermi level it is so large that the named shells are a poor description. Most metals' empty p shells aren't projected on, so their neighbours' counts and shares take in part of that weight."]}, "run_times": {"this_property": ["Our DFT code, r²SCAN single point with density of states (8 atoms, 9×9×9 k-mesh, 16×16×16 k-mesh for the density of states): 20 s on 16 vCPUs (AMD EPYC)."]}}